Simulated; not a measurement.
{"formula": "Ca3Ni2Rh2As4", "space_group": "P-3m1", "property": "band gap", "method": {"name": "HSE06, without phonons or spin–orbit coupling", "program": "dft", "known_error": "In our tests HSE06 closed several narrow gaps, of up to 0.3 eV, and an optical one of 0.75 eV. A zero can also be false where the real crystal has a lower symmetry."}, "values": {"band_gap_eV": 0.0}, "structure": {"cell": {"a": 4.012, "c": 15.254}, "sites": [["Ca", "1a", 0, 0, 0], ["Ca", "2c", 0, 0, 0.2697], ["Ni", "2d", "1/3", "2/3", 0.1392], ["Rh", "2d", "1/3", "2/3", 0.559], ["As", "2d", "1/3", "2/3", 0.3989], ["As", "2d", "1/3", "2/3", 0.8638]], "relaxed_in": "r²SCAN", "starting_structure": "a calculated one from the Alexandria database"}, "ground_state": {"method": "r²SCAN", "program": "dft", "energy_above_hull_meV_per_atom": 29, "band_gap_eV": 0.0, "magnetic_order": "none"}, "run_times": {"this_property": ["HSE06 single point with band energies (11 atoms, 98 k-points, bands at 7 k-points): 44 s on 16 vCPUs (AMD EPYC)."]}}